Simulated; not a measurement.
{"formula": "AgGaP2Se6", "space_group": "P-31c", "property": "doping limits", "method": {"name": "r²SCAN+rVV10 supercells of the charged native defects, at one k-point, corrected for their size, and set against HSE06's band edges", "program": "VASP 6.6.1, with our DFT code for the band edges and the permittivity, and pydefect 0.10.1 for the correction", "known_error": "Where two crystals' limits differed by 0.75 eV or more, the one with the lower value had reached the higher measured carrier density in 26 of 26 p-type pairs, mostly against three oxides, and 36 of 47 n-type ones, and in wide gaps the limits can be too hopeful by 0.7 eV or more."}, "notes": ["A limit is the Fermi level at which the first of these native defects costs nothing, and says nothing of whether a dopant dissolves or is shallow.", "The remaining notes are on the crystal's structure and ground state.", "A real form can lie above another if it is made at high pressure or temperature. DFT can also misrank two forms, as r²SCAN puts rutile above anatase, and hcp Co above bcc.", "r²SCAN+rVV10 puts Cu's and Ag's filled d levels too high, so such a compound's gap is typically 0.6 to 1.1 eV too narrow, and can close."], "caution": "The crystal's structure or ground state is in some doubt; see the notes after the results.", "values": {"host_band_gap_eV": 1.36, "p_type_limit_above_valence_band_eV": -0.1, "n_type_limit_below_conduction_band_eV": 0.32, "growth_for_these_limits": "the best for each doping"}, "structure": {"cell": {"a": 6.372, "c": 13.404}, "sites": [["Ag", "2c", "1/3", "2/3", 0.25], ["Ga", "2a", 0, 0, 0.25], ["P", "4f", "1/3", "2/3", 0.6665], ["Se", "12i", 0.0171, 0.32, 0.6222]], "relaxed_in": "r²SCAN+rVV10", "starting_structure": "a measured one from the Crystallography Open Database"}, "ground_state": {"method": "r²SCAN+rVV10", "program": "our DFT code", "energy_above_hull_meV_per_atom": 6, "magnetic_order": "none"}, "notes_on_the_results": {"notes": ["The limits are from vacancies of Ag, Ga, P and Se; the vacancy of a whole P₂Se₆ group; interstitial Ag, Ga, P and Se; the antisites Ag on Ga, Ag on P, Ag on Se, Ga on Ag, Ga on P, Ga on Se, P on Ag, P on Ga, P on Se, Se on Ag, Se on Ga and Se on P. Net charges are in brackets, with any spin. The elements' usual charges are no guide here, so each is taken with its electrons paired at growing charges of both signs, up to one that is too great for it, and beyond 4 only as far as its ions' full charges lead. Unpaired electrons are tried where one of those states has a level for them. A listed state needn't be the defect's stable one anywhere in the gap, and at a high charge may include carriers that the host traps beside it. A defect that rebuilds its bonds in a way that wasn't calculated may cost less, which would make a limit too hopeful. No group was calculated as an interstitial. The supercell has 60 atoms, and its images lie 11.0 Å apart. There, at one mean-value k-point, away from Γ, VASP relaxed 255 defect structures with PBEsol, and then, with r²SCAN+rVV10, each defect's best at each charge that it held. A relaxation stops, often at its first step in the second functional, once it is predicted to gain under 4 meV more in the first or 8 meV in the second, and that gain is counted. One that runs out of steps may have up to 50 meV left. The size correction (after Kumagai and Oba) uses a static permittivity of 6.4 to 18.6 by axis.", "Aligned by the mean electrostatic potential, HSE06's valence-band top lies 0.36 eV below r²SCAN+rVV10's, and its conduction-band bottom 0.22 eV above r²SCAN+rVV10's, whose gap is 0.78 eV with the supercell's settings. The chemical potentials are bounded by the crystal's competing phases, calculated in our DFT code with r²SCAN+rVV10 at 0 K. Any lower form of its own formula is ignored.", "p-type limit: −0.10 eV, counted from the valence-band top into the gap, and so inside the band. Only with the Fermi level there would interstitial Ga (3+) and interstitial Se (4+) cost nothing. By HSE06's edges that is too near the edge to tell whether p-type doping is hindered. This is in the growth that favours p-type doping most, with chemical potentials, counted from the elements at 0 K, of −0.31 eV for Ag, −1.72 eV for Ga, −0.07 eV for P and −0.09 eV for Se, in equilibrium with solid PSe from the Materials Project and solid Ag₂PSe₃ from the Materials Project.", "In that growth, with the Fermi level at the valence-band top, the formation energies, in the order in which the donors would pin it, are 0.29 eV for interstitial Ga (3+), 0.38 eV for interstitial Se (4+), 0.12 eV for interstitial Ag (+), 0.40 eV for interstitial P (3+), 0.16 eV for Ag on Se (+), 0.36 eV for Ga on Ag (2+), 0.52 eV for interstitial Se (2+), 0.54 eV for P on Ag (2+), 0.36 eV for Se on Ga (+), 0.37 eV for P on Ga (+, spin 1/2), 1.16 eV for interstitial Se (3+, spin 1/2), 1.31 eV for Se on Ag (3+), 1.03 eV for Ag on Ga (2+), 1.09 eV for interstitial Ga (2+, spin 1/2), 1.22 eV for Se on Ag (2+, spin 1/2), 1.95 eV for Ga on Se (3+), 1.36 eV for interstitial P (2+, spin 1/2), 0.95 eV for Ag on Ga (+, spin 1/2), 0.97 eV for Ga on Ag (+, spin 1/2), 1.96 eV for Ga on Se (2+, spin 1/2), 1.04 eV for Se on P (+), 1.10 eV for P on Ag (+, spin 1/2), 1.16 eV for Se on Ag (+), 1.22 eV for interstitial Se (+, spin 1/2), 3.72 eV for the P vacancy (3+), 2.86 eV for the P vacancy (2+, spin 1/2), 1.53 eV for interstitial P (+), 1.68 eV for P on Se (+), 3.53 eV for the P₂Se₆ vacancy (2+), 1.82 eV for interstitial Ga (+), 1.89 eV for Ga on Se (+), 2.06 eV for the Ga vacancy (+), 2.12 eV for Ga on P (+, spin 1/2), 4.31 eV for Ag on P (2+), 2.19 eV for the P vacancy (+), 2.88 eV for the P₂Se₆ vacancy (+, spin 1/2) and 3.55 eV for Ag on P (+, spin 1/2). Where a defect costs more at a greater charge, by these energies it never takes that charge with the Fermi level in the gap. Interstitial Ga (3+) has 6 Se at 2.62 to 2.65 Å.", "n-type limit: 0.32 eV, counted from the conduction-band bottom into the gap. With the Fermi level there, the Ag vacancy (−) costs nothing. This is in the growth that favours n-type doping most, with chemical potentials, counted from the elements at 0 K, of −0.23 eV for Ag, −1.49 eV for Ga, 0.00 eV for P and −0.17 eV for Se, in equilibrium with elemental P, solid Ag₂PSe₃ from the Materials Project and solid AgGaSe₂ from the Materials Project.", "In that growth, with the Fermi level at the conduction-band bottom, the formation energies, in the order in which the acceptors would pin it, are −0.32 eV for the Ag vacancy (−), −0.30 eV for Ag on Ga (−, spin 1/2), −0.57 eV for Ag on Ga (2−), −0.07 eV for the Ga vacancy (3−), −0.02 eV for the Ga vacancy (2−, spin 1/2), 0.32 eV for Ga on P (2−), 1.12 eV for Se on Ga (5−), 0.96 eV for the Se vacancy (4−), 0.97 eV for Se on Ga (4−, spin 1/2), 1.13 eV for P on Se (3−), 0.43 eV for P on Se (−), 1.35 eV for Ag on Se (3−), 2.03 eV for Se on Ga (3−), 1.37 eV for Se on Ga (2−, spin 1/2), 2.83 eV for Ag on P (4−), 2.14 eV for the P vacancy (3−), 1.46 eV for the Se vacancy (2−), 2.42 eV for Ag on P (3−, spin 1/2), 0.83 eV for the Se vacancy (−, spin 1/2), 1.74 eV for Ag on Se (2−, spin 1/2), 1.83 eV for P on Ag (2−), 0.92 eV for Se on Ga (−), 1.92 eV for the P vacancy (2−, spin 1/2), 2.99 eV for interstitial P (3−), 3.01 eV for Se on P (3−), 2.05 eV for Ag on P (2−), 3.22 eV for Ga on Se (3−), 1.09 eV for the Ga vacancy (−, spin 1), 1.12 eV for Se on Ag (−), 2.28 eV for interstitial Se (2−), 1.14 eV for Ga on P (−, spin 1/2), 2.29 eV for Se on P (2−, spin 1/2), 2.47 eV for interstitial Ga (2−, spin 1/2), 1.29 eV for interstitial P (−), 2.71 eV for interstitial P (2−, spin 1/2), 2.77 eV for Ga on Ag (2−), 1.42 eV for Ag on Se (−), 1.74 eV for the P vacancy (−), 1.76 eV for Se on P (−), 1.85 eV for P on Ag (−, spin 1/2), 2.02 eV for interstitial Ag (−), 2.29 eV for Ag on P (−, spin 1/2), 2.43 eV for interstitial Se (−, spin 1/2), 5.05 eV for the P₂Se₆ vacancy (2−), 2.56 eV for Ga on Se (−), 2.64 eV for interstitial Ga (−) and 5.00 eV for the P₂Se₆ vacancy (−, spin 1/2). Where a defect costs more at a greater charge, by these energies it never takes that charge with the Fermi level in the gap. For interstitial Se (4−) there is only a rough estimate from PBEsol, by which it would pin the Fermi level later. Around the Ag vacancy (−), its 6 nearest Se (at first 2.85 Å away) move about 0.05 Å inwards.", "The Ag vacancy (+), the Ga vacancy (3+), the Ga vacancy (2+), the Se vacancy (2+), the Se vacancy (+), the P₂Se₆ vacancy (4+), the P₂Se₆ vacancy (3+), interstitial Ag (3+), interstitial Ag (2+), interstitial P (5+), interstitial P (4+), Ag on Ga (4+), Ag on Ga (3+), Ag on P (4+), Ag on P (3+), Ag on Se (3+), Ag on Se (2+), Ga on Ag (4+), Ga on Ag (3+), Ga on P (2+), Ga on Se (5+), Ga on Se (4+), P on Ag (4+), P on Ag (3+), P on Ga (2+), P on Se (3+), P on Se (2+), Se on Ga (3+), Se on Ga (2+), Se on P (3+) and Se on P (2+) are left out, since each doesn't hold that charge here, and takes electrons from the valence band or from distant atoms. The Ag vacancy (3−), the Ag vacancy (2−), the P vacancy (5−), the P vacancy (4−), the Se vacancy (3−), the P₂Se₆ vacancy (4−), the P₂Se₆ vacancy (3−), interstitial Ag (3−), interstitial Ag (2−), interstitial Ga (3−), Ag on Ga (4−), Ag on Ga (3−), Ga on Ag (4−), Ga on Ag (−), Ga on Ag (3−), Ga on P (4−), Ga on P (3−), Ga on Se (2−), P on Ag (4−), P on Ag (3−), P on Ga (2−), P on Ga (−), P on Se (2−), Se on Ag (3−), Se on Ag (2−), Se on P (5−) and Se on P (4−) are left out, since each doesn't hold that charge here, and gives electrons to the conduction band or to distant atoms. Whether a defect holds a charge was tested only in PBEsol or r²SCAN, so a state that is left out might be held with the Fermi level between r²SCAN's band edge and HSE06's. The p-type limit lies beyond r²SCAN's own band edge, so such a state could pin the Fermi level sooner. A hole or an electron in a wide orbital that is made of a band's own states is taken to move with that band's edge from r²SCAN to HSE06. The formation energies above include that change, which is 1.45 eV for the Ga vacancy (+), 2.18 eV for the P vacancy (3+), 1.09 eV for the P vacancy (2+, spin 1/2), 0.36 eV for interstitial P (2+, spin 1/2), 0.36 eV for interstitial Se (3+, spin 1/2), 1.45 eV for Ag on Ga (2+), 1.09 eV for Ag on Ga (+, spin 1/2), 2.18 eV for Ag on P (2+), 1.09 eV for Ag on P (+, spin 1/2), 0.73 eV for Ga on P (+, spin 1/2), 0.73 eV for Ga on Se (3+), 0.36 eV for Ga on Se (2+, spin 1/2), 0.36 eV for P on Ga (+, spin 1/2), 0.73 eV for P on Se (+), 0.73 eV for Se on Ag (3+), 0.36 eV for Se on Ag (2+, spin 1/2), 0.73 eV for the Ga vacancy (−, spin 1), 0.44 eV for the Se vacancy (2−), 0.22 eV for interstitial Ga (2−, spin 1/2), 0.44 eV for interstitial P (3−), 0.22 eV for interstitial P (2−, spin 1/2), 0.44 eV for Ag on P (4−), 0.22 eV for Ag on P (3−, spin 1/2), 0.22 eV for Ag on Se (2−, spin 1/2), 0.44 eV for Ga on Ag (2−), 0.36 eV for Ga on P (−, spin 1/2), 0.44 eV for Ga on Se (3−), 0.44 eV for P on Se (3−), 0.44 eV for Se on Ga (3−) and 0.44 eV for Se on P (3−).", "The remaining notes are on the crystal's structure and ground state.", "The crystal lies 6 meV per atom above another structure of this formula, a measured one (COD 1509346) in space group Pbca."]}, "run_times": {"this_property": ["Our DFT code, r²SCAN single point, 2 runs (20 atoms): 14 s (32 k-points) and 25 s (108 k-points) on 4 vCPUs (AMD EPYC).", "Our DFT code, r²SCAN single point with band energies, 3 runs (20 atoms, 75 k-points): from 13 s (bands at 33 k-points) to 18 s (bands at 54 k-points) on 16 vCPUs (AMD EPYC), summing to 44 s.", "Our DFT code, HSE06 single point with band energies (20 atoms, 48 k-points, bands at 2 k-points): 2.4 min on 32 vCPUs (AMD EPYC).", "Our DFT code, r²SCAN single point with band energies (20 atoms, 48 k-points, bands at 4 k-points): 22 s on 4 vCPUs (AMD EPYC).", "Our DFT code, r²SCAN DFPT Γ-point phonons, permittivity and Born charges with their ground state (20 atoms, 75 k-points, 147-point k-mesh for the density and further k-points of its own for the field's response): 2.8 min on 16 vCPUs (AMD EPYC).", "pydefect, finite-size charge corrections, 345 runs: 2 to 4 s each on 4 vCPUs, summing to 13 min.", "Its runs, timed or not, include those on the perfect crystal, and any on an element, but not those behind its hull of competing phases."]}}